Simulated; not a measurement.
{"material": "A monolayer of In₂Se₃, of α-In₂Se₃'s type, at +4% biaxial strain", "series": ["A monolayer of In₂Se₃: the biaxial strain changes"], "method": "Plane-wave PAW DFT in VASP, with static nuclei and a dipole correction, for a free-standing layer. It's relaxed in r²SCAN+rVV10 at 500 eV and 9×9 k-points, and everything is relaxed again in each of r²SCAN, PBEsol and LDA. The strain is from each method's own relaxed lattice (positive is tensile), and is held. No larger cell was tried, so an antipolar or other form could lie lower. HSE06 gives single points on the r²SCAN+rVV10 structures, at 350 eV and 6×6 k-points. Levels are generalised Kohn–Sham ones, on the mesh and the lines of symmetry, or for HSE06 on its mesh and at the main method's edges and valleys. Spin–orbit coupling is left out unless it's named, and starts with spin were tried in r²SCAN+rVV10. The layer's type of structure is assumed, and it may never have been made in that form. The polar form is tested by shaking it and relaxing it again without symmetry, in one cell. A reversal is the same in every cell, on the polar form's lattice. Its path is a climbing-image elastic band without symmetry, by way of the lowest of several forms that lie midway between the polarities. Any other of those that lies under that band's top gets a band too, and the lowest top, to within 1%, is the barrier. It's tested for a lower way beside it, by its curvatures or, if it's a midway form, by a shake. HSE06's barrier is the summit of a curve through its energies and slopes at every point of r²SCAN+rVV10's path, or of r²SCAN's on that method's lattice, whichever is lower, and not its own saddle's. Real layers switch by nuclei and moving walls, so the barrier gives no coercive field or Curie temperature. The FFT grids are set by hand, so that compared runs share them, and VASP warns wherever one is under its accurate size.", "definitions": "The cell is hexagonal, with 5 atoms. In the polar form the planes are stacked as AbBcA from the bottom, so that the lower metal is fourfold and the upper one sixfold, and reversal swaps those. The polar shift is the middle anion's height over the metals' mean. A metal counts as sixfold if its second distance to that anion is under 1.38 times its first, unless both metals' are over 1.3 times and they have slid over 0.3 of the lattice constant from the stacking AbCaB. The potential's step is the electrostatic potential in the vacuum above less that below, and so is positive where the dipole points up. An electron's vacuum level is that much higher below than above. The polarisation is the dipole per area, which is ε₀ times the step. The barrier is the top of the path over the polar form, with that form's lattice held.", "known_errors": ["Against measurements, r²SCAN+rVV10's mean absolute error, as a share of their mean, is 0.4% for lattice constants (16 values; 8% in changes between like cases, with 15 of 16 the right way; mark met); 21% for polar displacements in the types of NbOI₂ and CuInP₂S₆ (8 values, mostly too low; 33% in changes between like cases, with 5 of 5 the right way; mark missed); 5% for the metals' pairing in NbOI₂'s type (3 values, mostly too high; 16% in changes between like cases, with 3 of 3 the right way; mark met); and it's right on whether one cell is polar, antipolar or centred for 17 of 17 compounds (mark met). The marks are our own, and were set beforehand. Nearly all those measurements are of bulk crystals, and some at room temperature. They don't include the lattices of SnS, SnSe, GeS or GeSe, on which the methods differ far more.", "Polarisations and barriers weren't checked against measurements. In an early sample of these monolayers, r²SCAN+rVV10's barriers differ from the RPA's by 4.6% (4 cases, mostly above, and 8% at worst). A barrier depends steeply on the lattice. Repeats with other shakes and four times the search found no lower form, and moved the relaxed barriers by up to 0.2 meV a cell in SnS, GeSe and In₂Se₃, and 2.5 meV (0.9%) in CuInP₂S₆.", "In an early sample, Quantum ESPRESSO differs from VASP by 0.1% (2 cases, mostly below, and 0.8% at worst) in the polarisation, and 3.0% (2 cases, and 47% at worst) in the barrier. Each such percentage is the sum of the differences' sizes over the sum of the values'. A later case can differ by more than the sample's worst.", "Band edges and gaps weren't checked against measurements. These methods' gaps, HSE06's included, are usually under a free layer's quasiparticle gap."], "verdict": {"r²SCAN+rVV10": "The polar form is a local minimum.", "r²SCAN": "The polar form is a local minimum.", "PBEsol": "The polar form is a local minimum.", "LDA": "The polar form is a local minimum.", "methods_agree_on_whether_it_has_a_stable_polar_form": "yes"}, "form_relaxed_from_a_polar_start": {"r²SCAN+rVV10": {"lattice_A": [4.192], "thickness_A": 6.55, "polar_shift_A": 0.441}, "r²SCAN": {"lattice_A": [4.215], "thickness_A": 6.54, "polar_shift_A": 0.442}, "PBEsol": {"lattice_A": [4.185], "thickness_A": 6.53, "polar_shift_A": 0.461}, "LDA": {"lattice_A": [4.144], "thickness_A": 6.49, "polar_shift_A": 0.459}, "r²SCAN+rVV10_bonds_A": ["In: 1 Se at 2.52, 3 Se at 2.68", "In: 3 Se at 2.72, 3 Se at 2.92"], "tension_along_x_and_y_N_per_m": {"r²SCAN+rVV10": [3.57, 3.57], "r²SCAN": [3.49, 3.49], "PBEsol": [3.23, 3.23], "LDA": [3.42, 3.42]}, "polarisation_pC_per_m": {"r²SCAN+rVV10": -11.28, "r²SCAN": -11.04, "PBEsol": -10.23, "LDA": -10.58, "HSE06": -11.56}, "potential's_step_V": {"r²SCAN+rVV10": -1.274, "r²SCAN": -1.247, "PBEsol": -1.155, "LDA": -1.194, "HSE06": -1.305}, "gap_eV": {"r²SCAN+rVV10": 1.001, "r²SCAN": 0.962, "PBEsol": 0.634, "PBEsol with spin–orbit coupling": 0.617, "LDA": 0.589, "HSE06": 1.344}, "valence_and_conduction_edges_against_the_vacuum_above_eV": {"r²SCAN+rVV10": [-6.88, -5.878], "r²SCAN": [-6.85, -5.887], "PBEsol": [-6.515, -5.881], "PBEsol with spin–orbit coupling": [-6.487, -5.87], "LDA": [-6.684, -6.096], "HSE06": [-7.131, -5.788]}, "their_places": {"r²SCAN+rVV10": ["0.41 of the way from Γ to M", "Γ"], "PBEsol with spin–orbit coupling": ["0.41 of the way from Γ to M", "Γ"], "HSE06": ["0.41 of the way from Γ to M", "Γ"]}}, "other_forms'_energies_on_that_lattice_meV_per_cell": {"with sixfold metals and the middle anion centred (AbCaB)": {"r²SCAN+rVV10": 253.26, "r²SCAN": 321.29, "PBEsol": 230.66, "LDA": 201.98, "HSE06": 374.31}, "with sixfold metals and the middle anion off-centre": {"r²SCAN+rVV10": 102.82, "PBEsol": 98.64, "LDA": 80.71}, "polar, but stacked as AbBaC": {"r²SCAN+rVV10": 3.38, "r²SCAN": 3.08, "PBEsol": 4.0, "LDA": 4.98}, "with both metals fourfold": {"r²SCAN": 130.88}}, "reversal_with_the_lattice_held": {"barrier_meV_per_cell": {"r²SCAN+rVV10": 102.89, "r²SCAN": 130.89, "PBEsol": 98.64, "LDA": 82.84, "HSE06": 124.81}, "HSE06's_summit_on_each_method's_path_meV_per_cell": {"r²SCAN+rVV10": 150.51, "r²SCAN": 124.81}, "methods_agree_that_the_top_is_above_the_polar_form": "yes", "route": {"r²SCAN+rVV10": "By the form with sixfold metals and the middle anion off-centre, which is its top to within 0.5 meV.", "r²SCAN": "By the form with both metals fourfold, which is its top to within 0.5 meV.", "PBEsol": "By the form with sixfold metals and the middle anion off-centre, which is its top to within 0.5 meV.", "LDA": "By the form with sixfold metals and the middle anion off-centre, with a top on each side of that."}, "r²SCAN+rVV10_path": {"note": "The second half is the first one's image.", "distance_over_all_atoms_A": [0.0, 0.3, 0.61, 0.92, 1.24, 1.55, 1.86, 2.16, 2.46], "energy_meV_per_cell": [0.0, 6.2, 21.3, 42.0, 63.3, 80.8, 93.1, 102.9, 102.8], "HSE06_energy_meV_per_cell": [0.0, 7.3, 25.1, 49.9, 76.9, 101.6, 122.0, 140.5, 150.5], "polar_shift_A": [0.44, 0.44, 0.42, 0.38, 0.32, 0.26, 0.18, 0.09, 0.0], "potential's_step_V": [-1.27, -1.28, -1.24, -1.17, -1.05, -0.88, -0.66, -0.31, 0.0], "bonds_at_the_top_A": ["In: 1 Se at 2.61, 1 Se at 2.66, 1 Se at 2.68, 1 Se at 2.76, 1 Se at 3.47, 1 Se at 3.64", "In: 1 Se at 2.67, 1 Se at 2.68, 1 Se at 2.69, 1 Se at 2.77, 1 Se at 3.18, 1 Se at 3.41"], "largest_force_left_at_the_top_eV_per_A": 0.099}}, "r²SCAN+rVV10_structure_relaxed_from_a_polar_start": {"cell_A": [[3.6306, -2.0962, 0.0], [3.6306, 2.0962, 0.0], [0.0, 0.0, 21.0]], "fractional_positions": {"Se": "0.0000 0.0000 0.3441; 0.3333 0.3333 0.5188; 0.0000 0.0000 0.6559", "In": "0.3333 0.3333 0.3990; 0.6667 0.6667 0.5967"}}, "run_times": ["r²SCAN+rVV10 relaxation in VASP, 5 runs (5 atoms): 114 to 443 s each on 8 vCPUs (AMD EPYC).", "r²SCAN+rVV10 single point and bands in VASP (5 atoms): 86 s on 16 vCPUs (Intel Xeon).", "r²SCAN+rVV10 relaxation in VASP, 5 runs (5 atoms): 404 to 1,520 s each on 16 vCPUs (AMD EPYC).", "r²SCAN+rVV10 elastic band in VASP (5 atoms): 975 s on 32 vCPUs (Intel Xeon).", "r²SCAN relaxation in VASP, 4 runs (5 atoms): 171 to 235 s each on 8 vCPUs (AMD EPYC, Intel Xeon).", "r²SCAN single point and bands in VASP (5 atoms): 140 s on 16 vCPUs (AMD EPYC).", "r²SCAN relaxation in VASP, 5 runs (5 atoms): 459 to 1,442 s each on 16 vCPUs (AMD EPYC).", "r²SCAN elastic band in VASP (5 atoms): 824 s on 32 vCPUs (Intel Xeon).", "PBEsol relaxation in VASP, 9 runs (5 atoms): 51 to 719 s each on 8 vCPUs (AMD EPYC, Intel Xeon).", "PBEsol single point and bands in VASP (5 atoms): 61 s on 8 vCPUs (Intel Xeon).", "PBEsol single point and bands with spin–orbit coupling in VASP (5 atoms): 293 s on 16 vCPUs (AMD EPYC).", "PBEsol elastic band in VASP (5 atoms): 703 s on 32 vCPUs (AMD EPYC).", "LDA relaxation in VASP, 10 runs (5 atoms): 52 to 720 s each on 8 vCPUs (AMD EPYC, Intel Xeon).", "LDA single point and bands in VASP (5 atoms): 93 s on 8 vCPUs (AMD EPYC).", "LDA elastic band in VASP (5 atoms): 837 s on 32 vCPUs (AMD EPYC).", "HSE06 single point in VASP, 20 runs (5 atoms): 170 to 698 s each on 32 vCPUs (AMD EPYC, Intel Xeon).", "r²SCAN+rVV10 single points with spin in VASP (5 atoms): 829 s on 16 vCPUs (AMD EPYC).", "r²SCAN+rVV10 single points with spin in VASP (5 atoms): 297 s on 8 vCPUs (AMD EPYC)."]}